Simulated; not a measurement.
{"formula": "Pu", "space_group": "P2_1/m", "property": "Bader charges", "method": {"name": "r²SCAN, with Bader's analysis of the density", "program": "our DFT code", "known_error": "In our tests on over 100 crystals, our DFT code's and VASP's mean charges of an element differed by 0.01 e in the median, and by about 0.3 e at most, in perchlorates, where our DFT code's match a calculation with all the electrons."}, "notes": ["A Bader charge is not an oxidation state: in a salt it's usually smaller, and in an alloy it also counts how the atoms share the space.", "Our own script averages the atoms' charges, and gives any maximum of the density on a bond between two like atoms of a non-metal or metalloid to those atoms.", "Electrons between the atoms, as in an electride, count as an atom's unless the density has a maximum there.", "The values leave out spin–orbit coupling.", "The remaining notes are on the crystal's structure and ground state.", "A partly filled 5f shell has several states in r²SCAN, and a calculation can end in one that is up to 0.1 eV per atom above the lowest, with another gap and another ranking of the magnetic orders. In our tests, r²SCAN's volumes for metals with moments on plutonium ran from 6% too small to 10% too large.", "The ground state's moments on plutonium are the spins alone, without the orbital moments that spin–orbit coupling brings. The real moments on plutonium, and their order, may be quite different, and in many such metals they vanish.", "DFT can miss strong correlation in the 5f bands of plutonium, so the real states at the Fermi level may be quite different.", "r²SCAN can give a metal moments that are too large, or that the real one lacks, and can choose the wrong order."], "caution": "The crystal's structure or ground state is in some doubt; see the notes after the results.", "values": {"mean_charges_e": {"Pu": 0.0}, "mean_basin_volumes_Å3": {"Pu": 24.3}}, "structure": {"cell": {"a": 6.382, "b": 4.72, "c": 13.307, "beta": 103.68}, "sites": [["Pu", "2e", -0.2218, 0.25, 0.3119], ["Pu", "2e", 0.0333, 0.25, 0.8091], ["Pu", "2e", 0.1542, 0.25, 0.0636], ["Pu", "2e", 0.4084, 0.25, 0.5629], ["Pu", "2e", 0.2774, 0.25, 0.3127], ["Pu", "2e", 0.6514, 0.25, 0.064], ["Pu", "2e", 0.5363, 0.25, 0.8145], ["Pu", "2e", 0.9032, 0.25, 0.5597]], "relaxed_in": "r²SCAN", "starting_structure": "a measured one from the Crystallography Open Database"}, "ground_state": {"method": "r²SCAN", "program": "our DFT code", "energy_above_hull_meV_per_atom": 0, "magnetic_order": "antiferromagnetic"}, "notes_on_the_results": {"notes": ["The remaining notes are on the crystal's structure and ground state.", "The crystal's relaxation moved far from the starting structure.", "Its volume ends 21% larger and its cell's c ends 21% longer than in the measured structure from which it began, which is beyond the usual error.", "The crystal's structure is within 0.1 Å of space group I4/mmm."]}, "run_times": {"this_property": ["Our DFT code, r²SCAN single point with Bader charges (16 atoms, 240 k-points, spin-polarised): 9.9 min on 16 vCPUs (AMD EPYC)."]}}